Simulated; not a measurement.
{"formula": "SrSnBi2", "space_group": "P4/mmm", "property": "orbital make-up of the electronic states", "method": {"name": "r²SCAN+rVV10, with Löwdin's projections of the states", "program": "our DFT code", "known_error": "In our tests on 61 crystals, our DFT code and VASP agreed within 0.05 eV on a centre and 1 point on a share nine times in ten, but another choice of orbitals often changes a share by 10 to 60% of itself, and typically moves a centre by 0.1 eV, or by 0.3 for an early metal's d and 0.7 for a metal's p."}, "notes": ["Our DFT code projects the states on free atoms' orbitals, made orthogonal by Löwdin's method, and our own script averages over energy, so counts and shares are approximate.", "A shell's centre is the mean energy of the middle 80% of its filled states, over all its element's atoms, and its marks are the means around their 10% and 90% points. Its count includes its share of the bonds, so a formally empty shell has one too.", "Energies are from the Fermi level, and states are counted down to −17 eV. A shell may have gaps between its marks, so its centre is a mean and needn't be a level. Weight in a distant band can pull a mark far out, and the centre too.", "Densities of states are of both spins, and are converged to about 5%, except beside narrow peaks and in dips. Those at the Fermi level are averaged over about 0.1 eV, so beside a steep edge they take in its tail.", "The rest of the states lies in shells that aren't named, such as most elements' outer s, or in no orbital, as between the atoms. Most metals' empty p shells aren't projected on, so their neighbours' counts and shares take in part of that weight.", "The empty d shell of Sr is projected on for the shares, and not for the counts.", "The d shell of Sr is wide enough to take in part of the neighbours' states, so its weight at the Fermi level can be too high.", "These states are calculated without spin–orbit coupling, which would split Bi 6p and Sn 5p."], "structure": {"cell": {"a": 5.094, "c": 4.713}, "sites": [["Sr", "1a", 0, 0, 0], ["Sn", "1c", 0.5, 0.5, 0], ["Bi", "2e", 0, 0.5, 0.5]], "relaxed_in": "r²SCAN+rVV10", "starting_structure": "a calculated one from the Alexandria database"}, "values": {"filled_shells": {"Sn 5s": {"electrons_per_atom": 1.8, "centre_eV": -6.86, "lower_mark_eV": -8.4, "upper_mark_eV": -2.0}, "Sn 5p": {"electrons_per_atom": 2.6, "centre_eV": -2.54, "lower_mark_eV": null, "upper_mark_eV": -0.5}, "Bi 6s": {"electrons_per_atom": 1.9, "centre_eV": -10.94, "lower_mark_eV": -12.0, "upper_mark_eV": -6.6}, "Bi 6p": {"electrons_per_atom": 3.5, "centre_eV": -2.53, "lower_mark_eV": -5.4, "upper_mark_eV": -0.6}}, "states_at_the_fermi_level_per_eV_per_atom": 0.55, "mean_states_per_eV_per_atom_in_ranges_from_the_fermi_level": {"−1.5 to 0 eV": 0.5, "−0.3 to 0 eV": 0.5, "0 to 0.3 eV": 0.63, "0 to 1.5 eV": 0.5}, "shares_at_the_fermi_level_percent": {"Bi 6p": 47, "Sn 5p": 28, "Sr 4d": 13, "Sn 5s": 4, "Bi 6s": 4, "the rest": 4}, "states_at_the_fermi_level_per_eV_per_atom_of_its_element": {"Sr 4d": 0.28, "Sn 5s": 0.094, "Sn 5p": 0.63, "Bi 6s": 0.043, "Bi 6p": 0.52}}, "ground_state": {"method": "r²SCAN+rVV10", "program": "our DFT code", "energy_above_hull_meV_per_atom": 80, "magnetic_order": "none"}, "notes_on_the_results": {"notes": ["Part of Sn 5p lies far down, among the s bands, which pull its lower mark down to −7.1 eV, so that isn't given as a value.", "Within 1.5 eV of the Fermi level the density of states, per eV and atom and averaged over about 0.1 eV, is highest (0.64) at +0.10 eV. Within 1.5 eV of the Fermi level it is lowest (0.42) at −1.00 eV."]}, "run_times": {"this_property": ["Our DFT code, r²SCAN+rVV10 single point with density of states, 2 runs (4 atoms, 392 k-points, 2,366-point k-mesh for the density of states): 36 to 38 s each on 4 vCPUs (Intel Xeon).", "Of these, the runs added for the analysis of the shells (methods run: r²SCAN+rVV10) used 2.4 vCPU-minutes.", "Of these, the runs added for the analysis of the Fermi level (methods run: r²SCAN+rVV10) used 2.5 vCPU-minutes.", "A calculation may also rest on runs that weren't added for it."]}}